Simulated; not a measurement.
{"formula": "CsGeI3", "space_group": "R3m", "property": "the gap in a hybrid that is tuned to an exact condition in this crystal", "method": {"name": "an optimally tuned hybrid, starting from the crystal as relaxed in r²SCAN+rVV10", "program": "Our DFT code; Quantum ESPRESSO 7.5 and the patched development version 8.0dev_s227 for the tuning; Wannier90 4.0.3", "run_in": "an optimally tuned hybrid with spin–orbit coupling", "in_general": "It is a PBE-based variant of Wing et al.'s hybrid (arXiv:2012.03278). Exact exchange has a share 1/ε∞ at long range. At short range it is tuned until removing an electron from a valence Wannier function costs its level's depth. Elements beyond Ni bring spin–orbit coupling. On 16 simple solids' measured cells, ours missed measured gaps by 0.13 eV on average, 0.4 at worst, allowing for omitted zero-point motion. Quantum ESPRESSO gives the energies, Wannier90 the function, pydefect the images' term and our DFT code the bands. Our own scripts find the share and the function's level and spread, and take spin–orbit coupling and off-mesh edges from a simpler hybrid.", "caveats": ["With r²SCAN's permittivity in place of a hybrid's, this version's gaps lay 0.1 eV under the published method's on average in 16 solids, and 0.3 eV under at most."]}, "notes": ["The crystal as relaxed in r²SCAN+rVV10 was calculated, with no atom moved, in a hybrid based on PBE whose share of exact exchange changes smoothly with the distance between electrons, from one value to another, and is half-way at 1.3 Å. That distance, set by a range parameter of 0.2 per bohr, is held fixed. Quantum ESPRESSO and Wannier90 tuned the share, and our DFT code gave the bands.", "The share at short range was tuned on a Wannier function of the topmost isolated valence bands (9 per formula unit), the one whose mean level was highest in a first trial. Its centre is at I, and its spread is 2.71 Å²."], "values": {"band_gap_by_the_optimally_tuned_hybrid_in_eV": 1.27, "excess_of_the_least_direct_gap_over_the_band_gap_by_the_optimally_tuned_hybrid_in_eV": 0, "tuned_share_of_exact_exchange_at_short_range_in_%": 41, "spread_of_the_Wannier_function_that_it's_tuned_on_in_Å²": 2.71}, "structure": {"cell": {"a": 8.322, "c": 10.51}, "sites": [["Cs", "3a", 0, 0, 0], ["Ge", "3a", 0, 0, 0.4682], ["I", "9b", 0.1657, 0.8343, 0.3367]], "relaxed_in": "r²SCAN+rVV10", "starting_structure": "a measured one from the Crystallography Open Database"}, "notes_on_the_results": {"notes": ["At long range the share is 14.7%, the inverse of the electronic permittivity, which by perturbation theory in r²SCAN is 6.82, the mean of the principal values 6.75, 6.85 and 6.85.", "In exact theory, taking an electron out of the highest filled level costs just that level's depth. A solid's bands are too spread out to show whether a hybrid obeys this, so it is asked of the function. In a cell of 20 atoms, with 0.32 eV added for the hole's periodic images, taking the electron out cost 0.27 eV more than the depth at a share of 26%, and within 0.01 eV of the depth at a share of 41%. A straight line through those gives the tuned share, 41.0%. An error of a tenth in the images' term would move that by 1.8 points.", "Band gap in the tuned hybrid, with spin–orbit coupling: 1.27 eV, direct, at the zone-boundary point k = (0, 0, 1.5). Without the coupling the band gap is 1.40 eV. Here k is in the reciprocal axes of the conventional cell."]}, "run_times": {"this_calculation": ["Our DFT code, r²SCAN DFPT permittivity and Born charges with their ground state (5 atoms, 108 k-points, 384-point non-uniform k-mesh for the field's response in a reduced basis): 9.8 min on 4 vCPUs (Intel Xeon).", "pydefect, image-charge correction: 3 s on 4 vCPUs (AMD EPYC).", "Our DFT code, PBE-based global hybrid single point (5 atoms, 80 k-points): 44 s on 16 vCPUs (Intel Xeon).", "Our DFT code, PBE-based global hybrid single point with band energies (5 atoms, 80 k-points, bands at 1 k-point): 57 s on 16 vCPUs (AMD EPYC).", "Our DFT code, range-separated hybrid single point (5 atoms, 80 k-points): 29 s on 16 vCPUs (AMD EPYC).", "Our DFT code, r²SCAN+SOC single point with band energies (5 atoms, 54 k-points, with a search for the band edges over many further k-points): 44 s on 16 vCPUs (AMD EPYC).", "Our DFT code, PBE-based global hybrid+SOC single point with band energies (5 atoms, 80 k-points, bands at 2 k-points): 11 min on 16 vCPUs (Intel Xeon)."]}}